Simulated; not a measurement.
{"formula": "Mn4P6ON12", "space_group": "I-43m", "property": "altermagnetism and spin splitting", "method": {"name": "r²SCAN", "program": "dft", "known_error": "Its classing of a given order agreed with a second analysis for all 137 antiferromagnets in our tests, and r²SCAN overstated the largest splitting by 40% in the one metal that we set against photoemission (Yang et al., arXiv:2405.12575)."}, "notes": ["These values belong to the calculated collinear order, which may well not be the real one, and another order would have others.", "A mean splitting is over a k-mesh with points where symmetry allows no splitting, which in our tests made it typically 5% too low, and can hide most of a small one.", "The remaining notes are on the crystal's structure and ground state.", "r²SCAN can choose the wrong magnetic order, or give one to a crystal that really has none."], "caution": "The crystal's structure or ground state is in some doubt; see the notes after the results.", "structure": {"cell": {"a": 8.143}, "sites": [["Mn", "8c", 0.1473, 0.1473, 0.1473], ["P", "12d", 0.25, 0.5, 0], ["O", "2a", 0, 0, 0], ["N", "24g", 0.1398, 0.1398, 0.4082]], "relaxed_in": "r²SCAN", "starting_structure": "a guess, made by putting other elements into another crystal's structure, and relaxing or resizing it with learned potentials"}, "values": {"is_altermagnet": true, "largest_spin_moment_within_a_sphere_μB": 4.02, "wave_type": "d", "mean_splitting_in_the_top_1_eV_of_filled_states_eV": 0.075, "mean_splitting_in_the_bottom_1_eV_of_empty_states_eV": 0.04, "largest_splitting_in_those_filled_states_eV": 0.372, "is_clearly_below_other_sorts_of_order": null, "best_other_order_less_best_altermagnet_meV_per_magnetic_atom": 1.0}, "ground_state": {"method": "r²SCAN", "program": "dft", "energy_above_hull_meV_per_atom": 0, "magnetic_order": "antiferromagnetic"}, "notes_on_the_results": {"notes": ["In the calculated order, spins are opposed in 2/3 of the Mn–Mn pairs at 3.39 Å and in 2/3 at 4.71 Å. The real crystal's pattern can be another.", "It is an altermagnet, of d-wave type. No translation or inversion takes one spin's atoms to the other's, but a fourfold rotoinversion does. So the two spins' bands are split, with a sign that changes across two surfaces through Γ. Of the orders that were searched, the best that isn't an altermagnet lies 2 meV per Mn higher. That compares the best order of each sort on the structure and k-points of the search's rougher runs, and so leaves out what each gains by relaxing. An order that alternates from cell to cell is no altermagnet. For each of the 3 distinct ways to double the cell, the one that is most like this order was also run, with no atom moved from this order's own relaxed structure. The lowest of those, which alternates across the (110) planes, lies 1 meV per Mn higher. The energy that is given for the best other order counts the lowest of the doubled cells too.", "The splittings leave out spin–orbit coupling, and are between each band and the same band of the other spin at its k-point. The largest splitting found in the top 1 eV of the filled states is 0.37 eV, between −1.09 and −0.72 eV from the valence top, at a point near k = (0.54, 0.46, 0.06). Bands are paired in order of energy, which understates a splitting where they cross. Here k is in the reciprocal axes of the conventional cell.", "The remaining notes are on the crystal's structure and ground state.", "In its magnetic order, a distortion strains the crystal by up to 0.4% and shifts atoms by up to 0.02 Å, which is averaged out in the structure that is given.", "Without a U, the gap in r²SCAN of a compound with moments on an open d shell can be several times too narrow."]}, "run_times": {"this_property": ["r²SCAN single point (23 atoms, 4×4×4 k-mesh, spin-polarised): 35 s on 4 vCPUs (AMD EPYC).", "r²SCAN single point, 3 runs (46 atoms, 32 k-points, spin-polarised): 17 to 27 s each on 16 vCPUs (AMD EPYC), summing to 62 s.", "Together these used 19 vCPU-minutes."]}}